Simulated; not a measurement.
{"formula": "Y5BTe4", "space_group": "I4", "property": "plasma frequency and Fermi velocity", "method": {"name": "r²SCAN+rVV10", "program": "The DFT code and BoltzTraP2 26.3.1", "known_error": "In our tests on 28 metals, its plasma frequencies missed the measured ones by 13% in the median and were mostly too high, most of all in the magnets Fe and FeSn, at 1.7 and 2.6 times the measured."}, "notes": ["BoltzTraP2 interpolated the bands from 112 irreducible k-points. The sums over the Fermi surface are at 300 K, without spin–orbit coupling. The plasma frequency is Drude's, unscreened. All electrons are taken to have one mean free path λ, which isn't calculated. Correlations that make electrons heavier are left out."], "structure": {"cell": {"a": 9.532, "c": 6.008}, "sites": [["Y", "2a", 0, 0, 0], ["Y", "8c", 0.0915, 0.254, 0.4794], ["B", "2a", 0, 0, 0.4656], ["Te", "8c", 0.0877, 0.3083, 0.9797]], "relaxed_in": "r²SCAN+rVV10", "starting_structure": "a calculated one from the Alexandria database"}, "values": {"plasma_frequency_eV": 3.23, "rms_fermi_velocity_1e5_m_per_s": 5.3, "resistivity_times_mean_free_path_1e-16_ohm_m2": 25.4, "lowest_plasma_frequency_eV": 2.96, "highest_plasma_frequency_eV": 3.7, "resistivity_times_mean_free_path_along_best_axis_1e-16_ohm_m2": 20.4, "resistivity_times_mean_free_path_along_worst_axis_1e-16_ohm_m2": 28.9}, "ground_state": {"method": "r²SCAN+rVV10", "program": "dft", "energy_above_hull_meV_per_atom": 37, "magnetic_order": "none"}, "notes_on_the_results": {"notes": ["The plasma frequency is 2.96 eV in the ab plane and 3.70 along c, with a root mean square of 3.23. On their own k-mesh, these sums have 0.39 states per eV and atom at the Fermi level.", "The resistivity times λ is 28.9 × 10⁻¹⁶ Ω m² in the ab plane and 20.4 along c, with a harmonic mean of 25.4."]}, "run_times": {"this_property": ["r²SCAN+rVV10 single point with band energies, 3 runs (10 atoms, 160 k-points): from 10 s (bands at 42 k-points) to 30 s (bands at 320 k-points) on 16 vCPUs (AMD EPYC), summing to 54 s.", "BoltzTraP2, band interpolation and Boltzmann transport, 2 runs (10 atoms, 4 bands): 3 s (42 irreducible k-points) and 3 s (112 irreducible k-points) on 4 vCPUs (AMD EPYC).", "Together these used 15 vCPU-minutes."]}}